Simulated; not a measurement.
{"film": "amorphous In–Zn oxide (In:Zn = 5:1)", "defect": "one added H", "method": "Plane-wave PAW DFT in VASP 6.6.1, with the potentials In_d, Ga_d_GW, Zn, O and H, at 450 eV, in a periodic amorphous cell of about 72 metal atoms, made self-consistent at the one k-point (¼, ¼, ¼). Each run begins with a rough one in PBEsol, which in a charged cell gives a BRMIX warning, as it starts from neutral atoms. Every run is a single point at a structure that r²SCAN relaxed in our DFT code, in a cell that a learned potential had quenched. A defect's structure is a minimum from a search about one site. It needn't be the lowest there, nor its charge the stable one. The cell has one defect for about 100 O, and a uniform background cancels any charge. Its O are matched to the perfect film's by the least movement, which also names any vacant site, and a distance from the defect is from the nearest of that site and its H. The O K edge is the absorption of X-rays by one O's 1s electron, in the dipole approximation, as the mean of three polarisations. The cell is made self-consistent, without spin, with a whole 1s electron or half of one taken from that O and from the cell, in the meta-GGA r²SCAN or LAK. With that density held, the empty levels are found at four special k-points. A line's energy is its level, plus the cost in total energy of the whole hole in the same functional, plus one constant for each method, which puts crystalline ZnO's highest peak at 537.6 eV, the median of seven published spectra, which span 1.1 eV. Lines are Gaussians, 1 eV wide at half height, and there are no vibrations or excitations of a second electron. Everything is for 528 to 548 eV. The edge is where the cross-section first reaches 0.25 Mb, the mean energy is weighted by it, and a peak is a maximum that stands out by 3% of the highest. An initial-state shift is the depth of r²SCAN's 1s level with no hole, less the mean in the perfect cell. For that, the levels of the half of the atoms that lie furthest from the defect are aligned with the perfect cell's. The O is the hydroxyl's, or at a vacancy the one within 4 Å whose level the vacancy changes most, up or down. It's compared with the O at the same site of the perfect film. A film's spectrum would be the mean over all its O. The initial-state shifts aren't corrected for the charged defect's periodic images or background. In, Ga and Zn count as bonded to O within 2.65, 2.35 and 2.5 Å, and to H within 2.45, 2.2 and 2.25, and H to O within 1.3.", "film's_making": "The film is modelled by 7 cubic, periodic and stoichiometric cells of 174 atoms, with no surface and no hydrogen of their own. A learned potential cooled each from a melt, at 30 K/ps from 1,900 to 700 K, at no pressure. Most compositions were cooled more slowly, but those like this one then tend to crystallise. 1 more of this film's cells was dropped for beginning to crystallise. r²SCAN relaxed the cells to zero pressure, though a cube keeps a shear stress of about 1 GPa, and aged them: it put a vacancy (neutral, and +2) or a proton at each O, or a hydride beside each metal atom, relaxed, undid that and relaxed again, and kept any form that was over 0.04 eV lower with no O–O or metal–metal bond. A wider search can still find lower ones. A sputtered or ALD film isn't made so, and its structure may differ.", "known_errors": "At three sites in r²SCAN with a whole hole, a 3×3×3 mesh in place of the four k-points changed the cross-section by 1% on average, and moved the edge and peaks by at most 0.1 eV, though a faint peak can come or go. No larger cell was tried, and no second code has repeated a spectrum.", "lab_check": "Six measured peaks of crystalline β-Ga₂O₃, In₂O₃ and Mg(OH)₂ were compared with our nearest ones. On the scale that we had fixed beforehand, from the highest peaks of ZnO and MgO, r²SCAN's with a whole hole were 1.0 eV off on average, or 30% of the peaks' spacing, which misses our bar of 15%. That matched different peaks of MgO, so after seeing the spectra we set the scale here on ZnO alone. On it the miss is 0.5 eV (15%) with a whole hole in either functional, which is no fresh test. Half a hole does as well on the oxides, but gives no separate first peak in the hydroxide. The heights weren't checked, and we found no measured spectrum of a film like these or of a defect.", "series": "O K edges: added H atoms in amorphous In–Zn oxide (In:Zn = 5:1)", "cell": {"name": "cell 4, site 76", "atoms_with_no_defect": "In60 Zn12 O102", "side_Å": 13.25, "film's_density_g/cm³": 6.63}, "charge": "+1", "hydrogen_is": "a hydroxyl", "atoms_within_4_Å_of_the_defect_or_described_below,_by_their_numbers_in_this_cell,_xyz_in_Å": "H 174: 0.00 0.00 0.00; O 81: 0.47 -0.74 -0.44; O 87: -1.68 0.84 0.12; In 17: 0.70 -2.18 1.15; In 7: -1.76 0.19 -1.88; In 28: 1.77 0.39 -1.88; O 116: 2.17 1.62 -0.28; In 5: -2.48 -0.93 0.97; O 142: -0.02 0.96 -2.67; O 126: -0.93 -1.29 2.35; O 83: 1.81 -0.74 2.32; In 41: 2.76 1.01 1.64; In 12: 0.12 0.19 3.44; In 54: -1.83 2.73 1.05; O 72: -1.07 -3.34 0.60; O 91: -3.17 -1.29 -1.01; O 105: 2.03 -1.70 -2.53; O 151: -1.18 1.92 2.94; O 76: -1.63 -1.30 -3.36; O 148: 1.54 1.80 3.19", "O": "atom 81", "is": "a hydroxyl's O", "neighbours_(and_how_many_O_each_metal_has)": "In at 2.16 Å (6 O), In at 2.25 Å (5 O); H at 0.981 Å", "from_the_defect_Å": 0.98, "in_the_perfect_film": "In at 2.12 Å (6 O), In at 2.19 Å (5 O), In at 2.27 Å (6 O)", "moved_from_there_Å": 0.45, "initial-state_shift_in_r²SCAN_eV": 0.52, "of_which_the_change_from_the_perfect_film_eV": 1.17, "absorption_in_the_perfect_film": {"cross-section_in_Mb_at_every_0.5_eV_from_528_eV": {"r²SCAN, whole hole": "0.00 0.00 0.01 0.02 0.07 0.17 0.33 0.57 0.80 0.92 0.85 0.65 0.53 0.49 0.48 0.53 0.55 0.61 0.73 0.92 1.02 0.92 0.71 0.51 0.42 0.37 0.31 0.25 0.24 0.26 0.26 0.26 0.25 0.24 0.25 0.28 0.33 0.37 0.38 0.38 0.39", "r²SCAN, half a hole": "0.00 0.01 0.03 0.07 0.13 0.24 0.41 0.59 0.79 0.99 0.93 0.77 0.67 0.59 0.58 0.57 0.60 0.67 0.83 1.07 1.25 1.20 0.93 0.72 0.60 0.49 0.37 0.33 0.33 0.33 0.32 0.30 0.28 0.27 0.29 0.33 0.37 0.39 0.39 0.40 0.41", "LAK, whole hole": "0.00 0.00 0.01 0.03 0.09 0.19 0.34 0.57 0.77 0.86 0.79 0.64 0.57 0.54 0.50 0.50 0.52 0.60 0.73 0.91 0.97 0.86 0.67 0.48 0.39 0.35 0.29 0.24 0.25 0.27 0.27 0.27 0.26 0.24 0.25 0.28 0.33 0.36 0.37 0.36 0.38"}, "peaks_in_eV_(and_Mb)": {"r²SCAN, whole hole": "532.6 (0.92), 538.0 (1.02)", "r²SCAN, half a hole": "532.6 (1.01), 538.2 (1.27)", "LAK, whole hole": "532.5 (0.86), 537.9 (0.98), 542.6 (0.28)"}, "edge_eV": {"r²SCAN, whole hole": 530.79, "r²SCAN, half a hole": 530.52, "LAK, whole hole": 530.73}, "mean_energy_eV": {"r²SCAN, whole hole": 537.84, "r²SCAN, half a hole": 537.84, "LAK, whole hole": 537.82}}, "absorption_with_the_defect": {"cross-section_in_Mb_at_every_0.5_eV_from_528_eV": {"r²SCAN, whole hole": "0.00 0.00 0.00 0.00 0.00 0.00 0.00 0.02 0.05 0.13 0.27 0.49 0.70 0.84 0.91 0.91 0.97 0.91 0.78 0.81 0.86 0.94 0.96 0.90 0.85 0.84 0.72 0.52 0.43 0.41 0.39 0.36 0.34 0.35 0.38 0.39 0.35 0.33 0.34 0.36 0.38", "r²SCAN, half a hole": "0.00 0.00 0.00 0.00 0.00 0.00 0.01 0.04 0.09 0.17 0.30 0.44 0.60 0.75 0.71 0.61 0.67 0.72 0.76 0.76 0.80 0.90 1.06 1.15 1.25 1.28 1.07 0.82 0.68 0.59 0.50 0.45 0.44 0.46 0.49 0.46 0.42 0.40 0.41 0.42 0.45", "LAK, whole hole": "0.00 0.00 0.00 0.00 0.00 0.00 0.00 0.01 0.05 0.12 0.25 0.46 0.68 0.84 0.96 0.96 0.96 0.91 0.76 0.77 0.82 0.87 0.90 0.87 0.82 0.81 0.75 0.56 0.44 0.41 0.39 0.35 0.33 0.34 0.38 0.40 0.37 0.33 0.33 0.35 0.37"}, "peaks_in_eV_(and_Mb)": {"r²SCAN, whole hole": "536.1 (0.97), 538.8 (0.97), 545.3 (0.39)", "r²SCAN, half a hole": "534.6 (0.76), 540.3 (1.30), 545.0 (0.49)", "LAK, whole hole": "535.2 (0.97), 538.9 (0.90), 545.4 (0.40)"}, "edge_eV": {"r²SCAN, whole hole": 532.95, "r²SCAN, half a hole": 532.83, "LAK, whole hole": 533.0}, "mean_energy_eV": {"r²SCAN, whole hole": 539.17, "r²SCAN, half a hole": 539.78, "LAK, whole hole": 539.18}}, "change_from_the_perfect_film_eV": {"edge": {"r²SCAN, whole hole": 2.16, "r²SCAN, half a hole": 2.31, "LAK, whole hole": 2.27}, "mean energy": {"r²SCAN, whole hole": 1.32, "r²SCAN, half a hole": 1.94, "LAK, whole hole": 1.36}}, "run_times": ["r²SCAN ground state, with core levels and field gradients, in VASP, 2 runs (174 to 175 atoms): 573 to 715 s each on 16 vCPUs (AMD EPYC, Intel Xeon).", "r²SCAN single point with a core hole, and its absorption at that density, in VASP, 2 runs (174 to 175 atoms): 2,164 to 2,515 s each on 16 vCPUs (Intel Xeon).", "r²SCAN single point with half a core hole, and its absorption at that density, in VASP, 2 runs (174 to 175 atoms): 2,270 to 2,329 s each on 16 vCPUs (AMD EPYC, Intel Xeon).", "LAK single point with a core hole, and its absorption at that density, in VASP, 2 runs (174 to 175 atoms): 1,696 to 2,051 s each on 16 vCPUs (AMD EPYC, Intel Xeon).", "LAK ground state, with core levels and field gradients, in VASP, 2 runs (174 to 175 atoms): 756 to 792 s each on 16 vCPUs (AMD EPYC, Intel Xeon)."]}